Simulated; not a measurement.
{"formula": "Y2Rh4Sn3", "space_group": "Cmce", "property": "relaxed structure and formation energy", "method": {"name": "r²SCAN", "program": "dft", "known_error": "On alloys and other crystals with few anions or none in our tests, it missed measured formation enthalpies by 0.05 eV per atom and volumes by 1.5% on average. Its competing phases and elements may have used any of our builds. Put on one zero, their energies agreed within 0.13 meV per atom in nine of ten, but about one magnetic run in fifty ended in another state."}, "notes": ["A learned potential took the relaxation's first steps, and DFT finished it. No distortion of lower symmetry was looked for, except any that an order of spins or orbitals brings, so the crystal may be unstable against one.", "The values with spin–orbit coupling rest on a further run, with no atom moved. All the others leave it out.", "The hull is built from a list of measured and predicted phases of these elements, in the same method. Most of those were relaxed by a learned potential and then loosely by DFT, which in a few left the potential's cell as it was.", "In our tests the cohesive energies of 22 transition metals missed by 0.4 eV per atom on average, and a compound carries its elements' errors in proportion.", "The states at the Fermi level are averaged over about 0.1 eV.", "A label such as Rh1 counts that element's sites, in the structure's order.", "The formation energy is relative to hcp Y (ferromagnetic in r²SCAN, unlike the real metal; the moments lower that metal by about 40 meV per Y atom), fcc Rh and grey Sn.", "Our list of phases has no other structure of this formula, so none was compared.", "r²SCAN puts grey tin, the reference for Sn, about 0.1 eV per atom too far below white tin, the metal (against the real difference in Mehl et al., arXiv:2010.07168). So a metal's formation energy can be about 0.1 eV too high for each Sn atom, as our fit to measured intermetallics also finds, with a wide scatter. That changes its energy above the hull only where elemental Sn is a competing phase."], "structure": {"cell": {"a": 5.944, "b": 16.008, "c": 7.366}, "sites": [["Y", "8f", 0, 0.1029, 0.4208], ["Rh", "8e", 0.25, 0.4298, 0.25], ["Rh", "8f", 0, 0.171, 0.0233], ["Sn", "4a", 0, 0, 0], ["Sn", "8e", 0.25, 0.2641, 0.25]], "relaxed_in": "r²SCAN", "before_relaxation": {"source": "a calculated one from the Alexandria database", "space_group": "Cmce", "cell": {"a": 6.002, "b": 16.166, "c": 7.378}, "sites": [["Y", "8f", 0, 0.1024, 0.4182], ["Rh", "8e", 0.25, 0.4302, 0.25], ["Rh", "8f", 0, 0.1701, 0.0255], ["Sn", "4a", 0, 0, 0], ["Sn", "8e", 0.25, 0.2647, 0.25]]}}, "values": {"formation_energy_eV_per_atom": -0.788, "energy_above_hull_meV_per_atom": 40, "cohesive_energy_eV_per_atom": 5.21, "band_gap_eV": 0.0, "states_at_fermi_level_per_eV_per_atom": 0.57, "unenhanced_sommerfeld_coefficient_mJ_per_K2_per_mol_of_atoms": 1.33, "density_g_per_cm3": 8.96, "volume_Å3_per_atom": 19.47, "magnetic_order": "none", "formation_energy_with_spin_orbit_eV_per_atom": -0.785, "band_gap_with_spin_orbit_eV": 0.0, "states_at_fermi_level_with_spin_orbit_per_eV_per_atom": 0.56, "dimensions_of_bonding": 3, "is_polar": false, "nearest_neighbours_Å": {"Rh–Sn": 2.62, "Y–Rh": 2.89}, "neighbours": {"Y": "7 Rh at 2.89 to 3.39 Å, 7 Sn at 3.23 to 3.55 Å and 1 Y at 3.49 Å", "Rh1": "3 Sn (2 at 2.62 and 1 at 2.65 Å), 4 Y (2 at 2.89 and 2 at 3.39 Å) and 4 Rh (2 at 2.97 and 2 at 2.98 Å)", "Rh2": "5 Sn (2 at 2.69, 2 at 2.71 and 1 at 2.74 Å), 2 Rh at 2.98 Å and 3 Y (1 at 3.12 and 2 at 3.19 Å)", "Sn1": "6 Rh (4 at 2.62 and 2 at 2.74 Å) and 6 Y (4 at 3.45 and 2 at 3.51 Å) [icosahedron]", "Sn2": "5 Rh (1 at 2.65, 2 at 2.69 and 2 at 2.71 Å), 2 Sn at 2.97 Å and 4 Y (2 at 3.23 and 2 at 3.55 Å)"}, "lowest_mixture_of_other_formulas": [{"formula": "Y4Rh7Sn6", "space_group": "Im-3m", "share_of_atoms": 0.809, "formation_energy_eV_per_atom": -0.865, "structure_is_by_analogy": true}, {"formula": "YRh4Sn2", "space_group": "Pnma", "share_of_atoms": 0.167, "formation_energy_eV_per_atom": -0.653, "structure_is_by_analogy": true}, {"formula": "YRh2", "space_group": "Fd-3m", "share_of_atoms": 0.024, "formation_energy_eV_per_atom": -0.774, "structure_is_from": "the Materials Project"}], "energy_above_that_mixture_meV_per_atom": 40}, "notes_on_the_results": {"notes": ["The relaxed crystal is itself among the listed phases, one from Alexandria.", "No lower state came from starting with parallel or opposed spins."]}, "run_times": {"relaxation_and_ground_state": ["The learned potential PET-MAD, first guess at the structure, which DFT may not use (18 atoms): 15 s on 4 vCPUs (AMD EPYC).", "r²SCAN single point, 2 runs (18 atoms): 16 s (96 k-points, light settings) and 32 s (36 k-points, spin-polarised) on 4 vCPUs.", "r²SCAN single point, 9 runs (18 atoms): from 12 s to 24 s (both of those: 96 k-points, spin-polarised, light settings) on 16 vCPUs (AMD EPYC), summing to 2.7 min.", "r²SCAN relaxation (18 atoms, 120 k-points, 6 steps): 20 s on 16 vCPUs (AMD EPYC).", "r²SCAN single point with band energies (18 atoms, 144 k-points, bands at 116 k-points): 33 s on 16 vCPUs (AMD EPYC).", "r²SCAN single point with density of states (18 atoms, 48 k-points, 384-point k-mesh for the density of states): 67 s on 16 vCPUs (AMD EPYC).", "r²SCAN+SOC single point with density of states (18 atoms, 48 k-points, 384-point k-mesh for the density of states): 55 s on 16 vCPUs (AMD EPYC).", "Together these used 94 vCPU-minutes."]}}